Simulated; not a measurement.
{"series": "A radical takes an atom from the surface (the etchant: F; the atom's end groups: H; the atom's bonds to the solid: 3; the kind of bond: an end group's)", "what_changes": "the surface and its site", "about": "These values are gathered from the members' own records, and the series may have further members that aren't given here. A pair of members is compared in the methods that have both. The methods disagree on it if two put it in opposite orders, each by more than any stated margin, and it's otherwise too close to tell if one is within that margin. Signs are counted likewise. A percentage is null where the mean size is within the margin. Agreement between methods doesn't show that they're right.", "quantities": [{"quantity": "the largest rise on the whole way from the reactants to the products, any desorption included, in eV", "methods_and_checks": [{"for": ["4H-SiC(000-1), with one H on each top C atom; site 1; (*Si)₃CH; bond to H", "Ge(110), with one H on each top Ge atom; site 1; (*Ge)(*GeH)₂GeH; bond to H", "Si(100)-(2×1), with one H on each dimer atom; site 1; (*Si)₂(*SiH)SiH; bond to H", "diamond(111), with one H on each top C atom; site 1; (*C)₃CH; bond to H"], "about": "Plane-wave PAW DFT on slabs in the DFT code, with no zero-point terms. A learned potential proposed the structures, r²SCAN+rVV10 converged them, and any other method is a single point on those. For five abstractions of H from silanes and germane by H or Br atoms in the gas, whose measured activation energies are 0.03 to 0.22 eV, r²SCAN+rVV10 and HSE06-D3(BJ) gave no barrier, and CCSD(T) on r²SCAN+rVV10's paths was 67% too low, so all missed our mark. RPBE has no dispersion term, so can put a state that dispersion binds, as it does a large adsorbed molecule, far too high. The methods' agreement is therefore also counted without it. A value “on a cluster” is a hybrid's on the slab, corrected to the named method on a cluster that is cut from it, and so isn't independent of that hybrid's."}, {"for": ["diamond(100)-(2×1), with one H on each dimer atom; site 1; (*C)₂(*CH)CH; bond to H"], "about": "Plane-wave PAW DFT on slabs in the DFT code, with no zero-point terms. A learned potential proposed the structures, r²SCAN+rVV10 converged them, and any other method is a single point on those. For five abstractions of H from silanes and germane by H or Br atoms in the gas, whose measured activation energies are 0.03 to 0.22 eV, r²SCAN+rVV10 and HSE06-D3(BJ) gave no barrier, and CCSD(T) on r²SCAN+rVV10's paths was 67% too low, so all missed our mark. RPBE has no dispersion term, so can put a state that dispersion binds, as it does a large adsorbed molecule, far too high. The methods' agreement is therefore also counted without it."}], "members": [{"member": "4H-SiC(000-1), with one H on each top C atom; site 1; (*Si)₃CH; bond to H", "note": "A path with no barrier was found. The rise from the adsorbed complex is unknown."}, {"member": "Ge(110), with one H on each top Ge atom; site 1; (*Ge)(*GeH)₂GeH; bond to H", "note": "No saddle was found. Its own record lists a doubt.", "r²SCAN+rVV10": 0.21, "HSE06-D3(BJ)": 0.19, "rev-vdW-DF2": 0.19, "RPBE": 0.04, "ωB97M-V on a cluster": 0.14}, {"member": "Si(100)-(2×1), with one H on each dimer atom; site 1; (*Si)₂(*SiH)SiH; bond to H", "note": "No saddle was found. Its own record lists a doubt.", "r²SCAN+rVV10": 0.18, "CCSD(T) on a cluster": 0.09, "HSE06-D3(BJ)": 0.15, "rev-vdW-DF2": 0.15, "RPBE": 0.0, "ωB97M-V on a cluster": 0.11}, {"member": "diamond(100)-(2×1), with one H on each dimer atom; site 1; (*C)₂(*CH)CH; bond to H", "note": "No path was found."}, {"member": "diamond(111), with one H on each top C atom; site 1; (*C)₃CH; bond to H", "note": "No saddle was found. Its own record lists a doubt. One of its states has partly filled levels, and so no true spin state.", "r²SCAN+rVV10": 0.49, "CCSD(T) on a cluster": 0.34, "HSE06-D3(BJ)": 0.42, "rev-vdW-DF2": 0.48, "RPBE": 0.24, "ωB97M-V on a cluster": 0.38}], "agreement": {"margin": 0.03, "all methods but RPBE and ωB97M-V on a cluster and CCSD(T) on a cluster": {"on_each_member's_sign": {"agree": 3, "disagree": 0}, "on_each_pair's_order": {"agree": 2, "disagree": 0, "too_close_to_tell": 1}}, "all methods": {"on_each_member's_sign": {"agree": 2, "disagree": 0, "too_close_to_tell": 1}, "on_each_pair's_order": {"agree": 2, "disagree": 0, "too_close_to_tell": 1}}, "HSE06-D3(BJ) against r²SCAN+rVV10": {"on_each_member's_sign": {"agree": 3, "disagree": 0}, "on_each_pair's_order": {"agree": 2, "disagree": 0, "too_close_to_tell": 1}, "mean_difference": -0.04, "mean_absolute_difference_as_percent_of_the_mean_size": 13.6, "mean_absolute_difference_in_changes_between_members_as_percent_of_their_mean_size": 16.1}, "rev-vdW-DF2 against r²SCAN+rVV10": {"on_each_member's_sign": {"agree": 3, "disagree": 0}, "on_each_pair's_order": {"agree": 2, "disagree": 0, "too_close_to_tell": 1}, "mean_difference": -0.02, "mean_absolute_difference_as_percent_of_the_mean_size": 6.8, "mean_absolute_difference_in_changes_between_members_as_percent_of_their_mean_size": 6.5}, "RPBE against r²SCAN+rVV10": {"on_each_member's_sign": {"agree": 2, "disagree": 0, "too_close_to_tell": 1}, "on_each_pair's_order": {"agree": 2, "disagree": 0, "too_close_to_tell": 1}, "mean_difference": -0.2, "mean_absolute_difference_as_percent_of_the_mean_size": 68.2, "mean_absolute_difference_in_changes_between_members_as_percent_of_their_mean_size": 25.8}, "ωB97M-V on a cluster against r²SCAN+rVV10": {"on_each_member's_sign": {"agree": 3, "disagree": 0}, "on_each_pair's_order": {"agree": 2, "disagree": 0, "too_close_to_tell": 1}, "mean_difference": -0.0833, "mean_absolute_difference_as_percent_of_the_mean_size": 28.4, "mean_absolute_difference_in_changes_between_members_as_percent_of_their_mean_size": 12.9}, "CCSD(T) on a cluster against r²SCAN+rVV10": {"on_each_member's_sign": {"agree": 2, "disagree": 0}, "on_each_pair's_order": {"agree": 1, "disagree": 0}, "mean_difference": -0.12, "mean_absolute_difference_as_percent_of_the_mean_size": 35.8, "mean_absolute_difference_in_changes_between_members_as_percent_of_their_mean_size": 19.4}}}, {"quantity": "the adsorption energy, in eV", "methods_and_checks": ["Plane-wave PAW DFT on slabs in the DFT code, with no zero-point terms. A learned potential proposed the structures, r²SCAN+rVV10 converged them, and any other method is a single point on those. For five abstractions of H from silanes and germane by H or Br atoms in the gas, whose measured activation energies are 0.03 to 0.22 eV, r²SCAN+rVV10 and HSE06-D3(BJ) gave no barrier, and CCSD(T) on r²SCAN+rVV10's paths was 67% too low, so all missed our mark. RPBE has no dispersion term, so can put a state that dispersion binds, as it does a large adsorbed molecule, far too high. The methods' agreement is therefore also counted without it. A value “on a cluster” is a hybrid's on the slab, corrected to the named method on a cluster that is cut from it, and so isn't independent of that hybrid's."], "members": [{"member": "4H-SiC(000-1), with one H on each top C atom; site 1; (*Si)₃CH; bond to H", "note": "Its own record lists a doubt. It rests on a state in which the gas has taken part of an electron from the slab with no covalent bond, which semilocal DFT probably puts too low.", "r²SCAN+rVV10": -1.55, "HSE06-D3(BJ)": -0.97, "rev-vdW-DF2": -2.02, "RPBE": -1.65}, {"member": "diamond(111), with one H on each top C atom; site 1; (*C)₃CH; bond to H", "note": "Its own record lists a doubt. One of its states has partly filled levels, and so no true spin state. It rests on a state in which the gas has taken part of an electron from the slab with no covalent bond, which semilocal DFT probably puts too low.", "r²SCAN+rVV10": -1.6, "HSE06-D3(BJ)": -0.91, "rev-vdW-DF2": -1.97, "RPBE": -1.67}], "agreement": {"margin": 0.03, "all methods but RPBE": {"on_each_member's_sign": {"agree": 2, "disagree": 0}, "on_each_pair's_order": {"agree": 0, "disagree": 1}}, "all methods": {"on_each_member's_sign": {"agree": 2, "disagree": 0}, "on_each_pair's_order": {"agree": 0, "disagree": 1}}, "HSE06-D3(BJ) against r²SCAN+rVV10": {"on_each_member's_sign": {"agree": 2, "disagree": 0}, "on_each_pair's_order": {"agree": 0, "disagree": 1}, "mean_difference": 0.635, "mean_absolute_difference_as_percent_of_the_mean_size": 40.3, "mean_absolute_difference_in_changes_between_members_as_percent_of_their_mean_size": 220.0}, "rev-vdW-DF2 against r²SCAN+rVV10": {"on_each_member's_sign": {"agree": 2, "disagree": 0}, "on_each_pair's_order": {"agree": 0, "disagree": 1}, "mean_difference": -0.42, "mean_absolute_difference_as_percent_of_the_mean_size": 26.7, "mean_absolute_difference_in_changes_between_members_as_percent_of_their_mean_size": 200.0}, "RPBE against r²SCAN+rVV10": {"on_each_member's_sign": {"agree": 2, "disagree": 0}, "on_each_pair's_order": {"agree": 0, "disagree": 0, "too_close_to_tell": 1}, "mean_difference": -0.085, "mean_absolute_difference_as_percent_of_the_mean_size": 5.4, "mean_absolute_difference_in_changes_between_members_as_percent_of_their_mean_size": 60.0}}}, {"quantity": "the reaction energy, in eV", "methods_and_checks": [{"for": ["4H-SiC(000-1), with one H on each top C atom; site 1; (*Si)₃CH; bond to H", "Ge(110), with one H on each top Ge atom; site 1; (*Ge)(*GeH)₂GeH; bond to H", "Si(100)-(2×1), with one H on each dimer atom; site 1; (*Si)₂(*SiH)SiH; bond to H", "diamond(111), with one H on each top C atom; site 1; (*C)₃CH; bond to H"], "about": "Plane-wave PAW DFT on slabs in the DFT code, with no zero-point terms. A learned potential proposed the structures, r²SCAN+rVV10 converged them, and any other method is a single point on those. For five abstractions of H from silanes and germane by H or Br atoms in the gas, whose measured activation energies are 0.03 to 0.22 eV, r²SCAN+rVV10 and HSE06-D3(BJ) gave no barrier, and CCSD(T) on r²SCAN+rVV10's paths was 67% too low, so all missed our mark. RPBE has no dispersion term, so can put a state that dispersion binds, as it does a large adsorbed molecule, far too high. The methods' agreement is therefore also counted without it. A value “on a cluster” is a hybrid's on the slab, corrected to the named method on a cluster that is cut from it, and so isn't independent of that hybrid's."}, {"for": ["diamond(100)-(2×1), with one H on each dimer atom; site 1; (*C)₂(*CH)CH; bond to H"], "about": "Plane-wave PAW DFT on slabs in the DFT code, with no zero-point terms. A learned potential proposed the structures, r²SCAN+rVV10 converged them, and any other method is a single point on those. For five abstractions of H from silanes and germane by H or Br atoms in the gas, whose measured activation energies are 0.03 to 0.22 eV, r²SCAN+rVV10 and HSE06-D3(BJ) gave no barrier, and CCSD(T) on r²SCAN+rVV10's paths was 67% too low, so all missed our mark. RPBE has no dispersion term, so can put a state that dispersion binds, as it does a large adsorbed molecule, far too high. The methods' agreement is therefore also counted without it."}], "members": [{"member": "4H-SiC(000-1), with one H on each top C atom; site 1; (*Si)₃CH; bond to H", "note": "Its own record lists a doubt.", "r²SCAN+rVV10": -1.61, "CCSD(T) on a cluster": -1.49, "HSE06-D3(BJ)": -1.49, "rev-vdW-DF2": -1.81, "RPBE": -1.72, "ωB97M-V on a cluster": -1.45}, {"member": "Ge(110), with one H on each top Ge atom; site 1; (*Ge)(*GeH)₂GeH; bond to H", "note": "Its own record lists a doubt.", "r²SCAN+rVV10": -2.84, "HSE06-D3(BJ)": -2.8, "rev-vdW-DF2": -3.17, "RPBE": -3.03, "ωB97M-V on a cluster": -2.79}, {"member": "Si(100)-(2×1), with one H on each dimer atom; site 1; (*Si)₂(*SiH)SiH; bond to H", "note": "Its own record lists a doubt.", "r²SCAN+rVV10": -2.51, "CCSD(T) on a cluster": -2.47, "HSE06-D3(BJ)": -2.5, "rev-vdW-DF2": -2.74, "RPBE": -2.61, "ωB97M-V on a cluster": -2.41}, {"member": "diamond(100)-(2×1), with one H on each dimer atom; site 1; (*C)₂(*CH)CH; bond to H", "note": "Its own record lists a doubt.", "r²SCAN+rVV10": -1.43, "HSE06-D3(BJ)": -1.3, "rev-vdW-DF2": -1.57, "RPBE": -1.53, "ωB97M-V": -1.22}, {"member": "diamond(111), with one H on each top C atom; site 1; (*C)₃CH; bond to H", "note": "Its own record lists a doubt. One of its states has partly filled levels, and so no true spin state.", "r²SCAN+rVV10": -1.61, "CCSD(T) on a cluster": -1.43, "HSE06-D3(BJ)": -1.49, "rev-vdW-DF2": -1.77, "RPBE": -1.75, "ωB97M-V on a cluster": -1.41}], "agreement": {"margin": 0.03, "all methods but CCSD(T) on a cluster and RPBE and ωB97M-V on a cluster": {"on_each_member's_sign": {"agree": 5, "disagree": 0}, "on_each_pair's_order": {"agree": 9, "disagree": 0, "too_close_to_tell": 1}}, "all methods": {"on_each_member's_sign": {"agree": 5, "disagree": 0}, "on_each_pair's_order": {"agree": 9, "disagree": 0, "too_close_to_tell": 1}}, "HSE06-D3(BJ) against r²SCAN+rVV10": {"on_each_member's_sign": {"agree": 5, "disagree": 0}, "on_each_pair's_order": {"agree": 9, "disagree": 0, "too_close_to_tell": 1}, "mean_difference": 0.084, "mean_absolute_difference_as_percent_of_the_mean_size": 4.2, "mean_absolute_difference_in_changes_between_members_as_percent_of_their_mean_size": 8.6}, "rev-vdW-DF2 against r²SCAN+rVV10": {"on_each_member's_sign": {"agree": 5, "disagree": 0}, "on_each_pair's_order": {"agree": 9, "disagree": 0, "too_close_to_tell": 1}, "mean_difference": -0.212, "mean_absolute_difference_as_percent_of_the_mean_size": 10.6, "mean_absolute_difference_in_changes_between_members_as_percent_of_their_mean_size": 12.1}, "RPBE against r²SCAN+rVV10": {"on_each_member's_sign": {"agree": 5, "disagree": 0}, "on_each_pair's_order": {"agree": 9, "disagree": 0, "too_close_to_tell": 1}, "mean_difference": -0.128, "mean_absolute_difference_as_percent_of_the_mean_size": 6.4, "mean_absolute_difference_in_changes_between_members_as_percent_of_their_mean_size": 5.9}, "ωB97M-V on a cluster against r²SCAN+rVV10": {"on_each_member's_sign": {"agree": 4, "disagree": 0}, "on_each_pair's_order": {"agree": 5, "disagree": 0, "too_close_to_tell": 1}, "mean_difference": 0.127, "mean_absolute_difference_as_percent_of_the_mean_size": 6.0, "mean_absolute_difference_in_changes_between_members_as_percent_of_their_mean_size": 11.1}, "CCSD(T) on a cluster against r²SCAN+rVV10": {"on_each_member's_sign": {"agree": 3, "disagree": 0}, "on_each_pair's_order": {"agree": 2, "disagree": 0, "too_close_to_tell": 1}, "mean_difference": 0.113, "mean_absolute_difference_as_percent_of_the_mean_size": 5.9, "mean_absolute_difference_in_changes_between_members_as_percent_of_their_mean_size": 15.6}}}]}